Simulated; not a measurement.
{"formula": "Sn2S3", "space_group": "Pnma", "property": "point defect", "of": {"defect": "Cl on S's site", "site": ["S", "4c", 0.2844, 0.25, 0.7122]}, "method": {"name": "r²SCAN+rVV10 supercell at one k-point, searched from several starting structures in PBEsol, corrected for its size, and set against HSE06's band edges, with the energies of the states that are stable or nearly so from a larger supercell of 120 atoms", "program": "VASP 6.6.1, with our DFT code for the band edges and the permittivity, and pydefect 0.10.1 for the correction", "known_error": "Twenty donors' levels were 0.15 eV from measured ones on average, but the seven deeper than 0.1 eV were 0.4 off and the worst 1.4; formation energies were 0.5 eV off for Schottky and Frenkel pairs, nearly all in halides, and a like calculation of neutral oxygen vacancies was 0.8 eV off; those tests had no larger supercell."}, "notes": ["Charges from +1 to −1 were calculated, in a supercell of 60 atoms whose images lie 9.7 Å apart. There, at one mean-value k-point, away from Γ, VASP relaxed 33 defect structures with PBEsol, and then, with r²SCAN+rVV10, the best at each charge that the defect held. A relaxation stops, often at its first step in the second functional, once it is predicted to gain under 4 meV more in the first or 8 meV in the second, and that gain is counted. One that runs out of steps may have up to 50 meV left. The size correction (after Kumagai and Oba) uses a static permittivity of 16 to 21 by axis. Each of three sites of S had its own search through the charges. The numbers here are for the site S3, on which the defect costs least in r²SCAN+rVV10, to within 0.05 eV, at a charge of 0.", "Only the nearest neighbours are listed, so longer bonds may be left out. An element's sites are numbered in the order in which the structure lists them."], "caution": "Some of these results are doubtful; see the notes after them.", "values": {"host_band_gap_eV": 1.24, "stable_charges": [1, -1], "further_charges_may_be_stable": true, "transition_levels": [{"charges": "+1/-1", "above_valence_band_eV": 0.96, "below_conduction_band_eV": 0.28}], "formation_energy_with_fermi_level_at_valence_band_top_eV": {"+1": -0.17, "0": 0.82, "-1": 1.75}, "formation_energy_with_fermi_level_in_mid_gap_eV": 0.45, "growth_for_these_energies": {"favours_the_defect": "most", "chemical_potentials_from_elements_at_0_K_eV": {"Cl": -1.57, "S": -0.53}, "in_equilibrium_with": ["solid SnS from the Materials Project", "solid SnCl₂ from the Materials Project"]}, "capture_of_a_carrier": {"charge_before": -1, "captures": "hole", "zero_phonon_line_eV": 0.93, "relaxation_energy_eV": 0.42, "mean_phonon_energy_meV": 24, "huang_rhys_factor": 17.5, "classical_barrier_to_nonradiative_capture_eV": 0.15, "emission_peak_if_radiative_eV": 0.51, "emission_width_at_300_K_eV": 0.36}}, "structure": {"cell": {"a": 8.974, "b": 3.758, "c": 14.084}, "sites": [["Sn", "4c", 0.0213, 0.25, 0.1682], ["Sn", "4c", 0.163, 0.25, 0.5517], ["S", "4c", 0.0199, 0.25, 0.3935], ["S", "4c", 0.1633, 0.25, 0.996], ["S", "4c", 0.2844, 0.25, 0.7122]], "relaxed_in": "r²SCAN+rVV10", "starting_structure": "a measured one from the Crystallography Open Database"}, "ground_state": {"method": "r²SCAN+rVV10", "program": "our DFT code", "energy_above_hull_meV_per_atom": 0, "magnetic_order": "none"}, "notes_on_the_results": {"notes": ["Aligned by the mean electrostatic potential, HSE06's valence-band top lies 0.24 eV below r²SCAN+rVV10's, and its conduction-band bottom 0.19 eV above r²SCAN+rVV10's, whose gap is 0.82 eV with the supercell's settings. These values leave out spin–orbit coupling, which hardly changes the ground state's gap. Unless it is said below, a deep level stays put while those edges move, so its depth changes by that edge's shift.", "With r²SCAN+rVV10, VASP also relaxed the states that are stable or nearly so in a larger supercell, of 120 atoms whose images lie 14.4 Å apart, and corrected them likewise. That changed their energies by −0.02 eV at +1, +0.01 eV at 0, +0.25 eV at 0 with the electron trapped, +0.09 eV at 0 with the electron trapped in another way and 0.00 eV at −1. The results include those changes, while the structures, the relaxation that follows a capture and any other state's energy are the first cell's. Counting from the valence-band top, the first cell alone gave (+1/0) at 0.85 eV; (0/−1) at 1.05 eV.", "The level (+1/−1) takes more than one electron at once, but there the charge 0 lies 0.03 eV higher, so near that a negative U isn't shown.", "At a charge of +1, it has 3 Sn at 2.64 to 2.86 Å, where S had 3 Sn at 2.51 to 2.64 Å. At a charge of −1, it has 3 Sn at 2.76 to 2.88 Å and 2 S at 3.30 Å, where S had 3 Sn at 2.51 to 2.64 Å, and lies 0.5 Å off the site.", "At a charge of −1 the defect can capture a hole from the valence-band top, which frees 0.93 eV. The atoms then move, by 3.7 amu^½ Å in mass-weighted distance, and give 0.42 eV to phonons, so the emission peaks at 0.51 eV. Of that relaxation, 0.08 eV is the correction for the cell's size, mostly for the ions' polarisation beyond it. The motion and its forces are only those within the cell. By the forces that set off that motion, the phonons' mean energy is 24 meV, and so the Huang–Rhys factor is 17. That makes the band 0.24 eV wide at half its height in the cold, and 0.36 eV at 300 K. The two states' parabolas cross 0.15 eV up, which is the classical barrier to capture without light. Any error in HSE06's gap passes into these energies. This capture is at the level (0/−1), 0.93 eV above the valence-band top and 0.31 eV below the conduction-band bottom. That isn't among the levels above, since the state at a charge of 0 misses being stable by 0.03 eV where it comes nearest. In that state, with one unpaired electron and 33% of the atoms' spin on one Sn, it has 3 Sn at 2.75 to 2.83 Å, where S had 3 Sn at 2.51 to 2.64 Å. Stiff modes rule the phonons' mean energy, so the Huang–Rhys factor is a lower bound. In our tests in GaN, this method's emission peaks were 0.15 to 0.9 eV too low.", "The levels on the other sites are only for information, and are from r²SCAN+rVV10's energies in the first supercell, counted from HSE06's valence-band top. On S2 it costs 0.01 eV more in mid-gap, and has (+1/0) at 0.95 eV; (0/−1) at 1.15 eV. On S1 it costs 0.18 eV more in mid-gap, and has (+1/0) at 0.85 eV; (0/−1) unsettled at 1.13 eV.", "Cl₂ is taken as no richer than at 1000 K and 1 bar, and all else is at 0 K. With the Fermi level less than 0.17 eV above the valence-band top its energy is below zero, so it would form until it had pushed the Fermi level back.", "The remaining notes are on the crystal's structure and ground state.", "At its size, the gap in r²SCAN+rVV10 is typically 20 to 40% too narrow, by our tests, and can be under half the real one."]}, "run_times": {"this_property": ["Our DFT code, r²SCAN single point, 2 runs (20 atoms): 13 s (20 k-points) and 23 s (84 k-points) on 4 vCPUs (AMD EPYC).", "Our DFT code, r²SCAN single point with band energies, 3 runs (20 atoms, 48 k-points): from 8 s (bands at 18 k-points) to 13 s (bands at 75 k-points) on 16 vCPUs (AMD EPYC), summing to 31 s.", "Our DFT code, r²SCAN single point with band energies, 2 runs (20 atoms): 23 s (48 k-points, bands at 5 k-points) and 55 s (42 k-points, bands at 4 k-points) on 4 vCPUs (AMD EPYC).", "Our DFT code, HSE06 single point with band energies (20 atoms, 32 k-points, bands at 6 k-points): 1.7 min on 32 vCPUs (AMD EPYC).", "Our DFT code, r²SCAN DFPT Γ-point phonons, permittivity and Born charges with their ground state (20 atoms, 48 k-points, further k-points of its own for the field's response): 94 s on 16 vCPUs (AMD EPYC).", "pydefect, finite-size charge corrections, 79 runs: 2 to 5 s each on 4 vCPUs, summing to 3.5 min.", "Its runs, timed or not, include those on the perfect crystal, and any on an element, but not those behind its hull of competing phases."]}}